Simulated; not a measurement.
{"formula": "Ti8C4ON3", "space_group": "R-3m", "property": "plasma frequency and Fermi velocity", "method": {"name": "r²SCAN", "program": "The DFT code and BoltzTraP2 26.3.1", "known_error": "In our tests on 28 metals, its plasma frequencies missed the measured ones by 13% in the median and were mostly too high, most of all in the magnets Fe and FeSn, at 1.7 and 2.6 times the measured."}, "notes": ["The sums over the Fermi surface are at 300 K, without spin–orbit coupling. The plasma frequency is Drude's, unscreened. All electrons are taken to have one mean free path λ, which isn't calculated. Correlations that make electrons heavier are left out."], "caution": "Some of these results are doubtful; see the notes after them.", "values": {"plasma_frequency_eV": 5.11, "rms_fermi_velocity_1e5_m_per_s": 5.22, "resistivity_times_mean_free_path_1e-16_ohm_m2": 10.5, "lowest_plasma_frequency_eV": 4.47, "highest_plasma_frequency_eV": 5.39, "resistivity_times_mean_free_path_along_best_axis_1e-16_ohm_m2": 9.43, "resistivity_times_mean_free_path_along_worst_axis_1e-16_ohm_m2": 13.6}, "structure": {"cell": {"a": 6.046, "c": 14.905}, "sites": [["Ti", "6c", 0, 0, 0.2507], ["Ti", "18h", 0.1634, 0.8366, 0.0805], ["C", "3a", 0, 0, 0], ["C", "9e", 0.5, 0, 0], ["O", "3b", 0, 0, 0.5], ["N", "9d", 0.5, 0, 0.5]], "relaxed_in": "r²SCAN", "starting_structure": "a calculated one from the Alexandria database"}, "ground_state": {"method": "r²SCAN", "program": "dft", "energy_above_hull_meV_per_atom": 8, "magnetic_order": "none"}, "notes_on_the_results": {"notes": ["The plasma frequency is 5.39 eV in the ab plane and 4.47 along c, with a root mean square of 5.11. On their own k-mesh, these sums have 0.36 states per eV and atom at the Fermi level.", "The resistivity times λ is 9.43 × 10⁻¹⁶ Ω m² in the ab plane and 13.6 along c, with a harmonic mean of 10.5.", "A check of the slopes at some points suggests that the interpolation makes the plasma frequency about 4% too low."]}, "run_times": {"this_property": ["r²SCAN single point with band energies, 27 runs (16 atoms, 7×7×7 k-mesh): from 8 s (bands at 65 k-points) to 44 s (bands at 1,546 k-points) on 16 vCPUs (AMD EPYC), summing to 12 min.", "BoltzTraP2, band interpolation and Boltzmann transport, 5 runs (16 atoms, 6 bands): from 5 s (65 irreducible k-points) to 39 s (2,496 irreducible k-points) on 4 vCPUs (Intel Xeon), summing to 72 s.", "BoltzTraP2, band interpolation and Boltzmann transport, 2 runs (16 atoms, 6 bands): 3.5 min (7,106 irreducible k-points) and 21 min (15,457 irreducible k-points) on 32 vCPUs (AMD EPYC).", "Together these used 16 vCPU-hours."]}}